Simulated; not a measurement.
{"title": "On SrF₂(111), Sn(acac)₂ hands one acac to one Sr atom, and leaves with one of the surface's halogen atoms", "sort": "barrier of a ligand exchange", "process": "A model of a step in thermal atomic layer etching. Materials and reagents are varied systematically, so this pair needn't be a known or workable etch.", "equation": "F* + Sn(acac)₂ → acac* + SnF(acac)", "notation": "A star marks what is bound to the surface. Each gas is the one written molecule, though some would condense or form dimers, as those of Al and Ga do strongly. acac is acetylacetonate.", "surface": "SrF₂(111). The reacting atom is one of the top Sr atoms, chosen for its low coordination. It starts with 7 F as neighbours, of which no F is terminal. Only paths that hand the ligand to that atom were searched.", "series": [{"series": "On fluorides and fluorinated surfaces, Sn(acac)₂ hands one acac to a metal atom, and leaves with one of the surface's halogen atoms", "what_changes": "the surface", "here": "SrF₂(111)"}, {"series": "On the (111) face of a fluorite difluoride, Sn(acac)₂ hands one acac to a metal atom, and leaves with one of the surface's halogen atoms", "what_changes": "the compound", "here": "SrF₂"}, {"series": "On SrF₂(111), a reagent hands one acac to one Sr atom, and leaves with one of the surface's halogen atoms", "what_changes": "the reagent", "here": "Sn(acac)₂"}], "method": {"slab": "The slab was cut from the crystal, at r²SCAN+rVV10's lattice, as a stoichiometric and nonpolar one whose ending the learned potential PET-MAD chose. Both its sides were relaxed in r²SCAN+rVV10 before its lowest atoms were held. For this record DFT relaxed all but the 18 held atoms of the slab's 81 (Sr₂₇F₅₄), in a periodic cell of 12.23 by 12.23 Å at 60° (1.29 nm²) that is 27.5 Å high.", "dft": "Plane-wave PAW DFT, with a cutoff of 570 eV (around which the plane waves fade out), the Γ point alone, Gaussian smearing of 0.02 eV and a dipole correction. Each gas is one molecule in a box, at the same cutoff. Structures were converged on r²SCAN+rVV10's own forces, to 0.03 eV/Å unless a doubt says otherwise, by our optimiser, in which a learned potential only chooses the next point. Each energy is then a single point with a search for lower electronic states, magnetic ones included. The values in HSE06-D3(BJ), rev-vdW-DF2, RPBE and ωB97M-V are such single points on r²SCAN+rVV10's structures, and not those methods' own minima or saddles. RPBE has no dispersion term, so can put a state that dispersion binds, as it does a large adsorbed molecule, far too high.", "search": "Paths were searched with the potential PET-MAD (PET-MAD-S 1.6, learned from r²SCAN without spin), with D3(BJ) added. From 64 choices of reacting atoms it relaxed 410 poses with the bonds half made, tried to climb from 79 of them to saddles, and drove the bonds from 30 other starts, and found 18 paths, repeats included. The choices were of these sorts: Sn goes to a bridging F of the same Sr atom; Sn goes to a bridging F that isn't bonded to that Sr atom. One of the lowest paths was then tried in the DFT run that was kept. A path, or another reaction altogether, may exist. Where a path's products lie above its saddle, it was ranked mostly by their energy in the potential.", "warnings": "The optimiser's points go through the program's interface for dynamics, which can warn of a trajectory's energy whenever the search jumps to an unrelated structure. A real change of electronic state at a given structure shows against its single point, and is then listed as a doubt."}, "known_errors": ["This sort missed our check against the temperatures at which chlorosilanes begin to exchange Cl for F on fluoride powders, which tests only an order. Over 14 cases, the path's highest point over the free reagent in r²SCAN+rVV10 put 16 of 22 like pairs (73%) in the measured order, where the mark was 75% and chance gives 50%. No other reagent or sort of surface was tested. Si(CH₃)₄, which doesn't react, lay above SiCl₄ on 5 of the 5 fluorides that have both values, where the mark was 5 of 6. No single step's measured barrier was found.", "A search with twice the effort and another seed led DFT to a highest saddle or a product over 0.1 eV lower in 8 of 28 repeated cases (by up to 1.19 eV), and to another sort of outcome in 3. On bare oxides alone, it found a lower one in 4 of 7. A finer k-mesh changed 14 cases' energies by 0.003 eV on average (0.4% of their mean size), and by at most 0.01.", "Molecules and crystals passed our check of the changes between like cases, against measured or tabulated enthalpies, which include the vibrations that these energies lack. r²SCAN+rVV10's mean errors, with their shares of the enthalpies' mean size, were 0.17 eV (5%) for 19 sublimations of halides, 0.10 eV (9%) for 13 gaseous dimers and adducts, 0.31 eV (33%) for 9 gas reactions that each exchange two to four F for Cl (half of it from InF₃ alone) and 0.33 eV (35%) for 4 reactions that form gaseous acetylacetonates. In the first two groups its values mostly lie above the enthalpies. On r²SCAN+rVV10's structures the four shares were 4, 8, 50 and 52% in HSE06-D3(BJ); 11, 10, 39 and 46% in rev-vdW-DF2; 43, 42, 41 and 53% in RPBE; 4, 5, 35 and 24% in ωB97M-V.", "Energies are electronic ones, extrapolated to no smearing, with no zero-point, thermal or entropy terms and no spin–orbit coupling. They hold for this slab and coverage, and the slab's size wasn't varied for this case.", "No deeper bound state was searched for in this case."], "reacting_bonds": {"where_the_product's_search_began": "Sn goes to a bridging F that isn't bonded to that Sr atom", "bonds_to_form": ["O103–Sr21", "Sn82–F66"], "bonds_to_break": ["Sn82–O97", "Sn82–O103"]}, "outcome": "No path for this step was found, so the barrier is unknown. The search ended thus: “The search hadn't ended after 540 DFT calculations.” The product is the lowest that a separate search with the potential found, relaxed by DFT.", "values": [{"quantity": "barrier", "definition": "No path was found.", "eV": null}, {"quantity": "adsorption energy", "definition": "The energy of the adsorbed complex less that of the reactants apart. It's negative where the gas binds. That state is a chemically bound adduct, with Sn82–F65 formed. Only places near the reacting sites were searched.", "eV": {"r²SCAN+rVV10": -1.25, "HSE06-D3(BJ)": -1.37, "rev-vdW-DF2": -0.95, "RPBE": 0.55, "ωB97M-V": -1.21}, "agreement": "The slab's 4 methods with dispersion agree on the sign, and span 0.42 eV, or 34% of r²SCAN+rVV10's value. RPBE, without dispersion, has the opposite sign to r²SCAN+rVV10."}, {"quantity": "reaction energy", "definition": "The energy of the products apart less that of the reactants apart. It's negative where the step releases energy.", "eV": {"r²SCAN+rVV10": 0.18, "HSE06-D3(BJ)": 0.1, "rev-vdW-DF2": 0.28, "RPBE": 0.63, "ωB97M-V": 0.18}, "agreement": "The slab's 4 methods with dispersion agree on the sign, and span 0.18 eV, or 100% of r²SCAN+rVV10's value. RPBE, without dispersion, has the same sign as r²SCAN+rVV10."}], "states": {"about": "All of these are r²SCAN+rVV10's, unless a key names another method. An atom's number is its place in the cell, and a bonded neighbour is any atom within about 1.3 times the sum of the covalent radii, which at a saddle can be a mere contact. Energies count from the surface before the step, with any arriving gas far away. Stiff vibrations are the harmonic ones above 1300 cm⁻¹, of the atoms around the reacting bonds alone. A slab's gap and edges are those of the whole thin slab at its k-points, surface states and underside included, so they aren't the material's own. Where a molecule has no bound empty level, its LUMO is a state of its box. The dipole is the whole cell's, and is positive where its positive end is on top.", "in_order": [{"state": "the surface before the step", "is": "a minimum", "bonded_neighbours_Å": {"Sr21": "F45 2.47, F70 2.49, F71 2.49, F65 2.49, F43 2.50, F63 2.50, F44 2.50", "F66": "Sr26 2.49, Sr25 2.49, Sr22 2.49"}, "bader_charges_e": {"Sr21": 1.72, "F66": -0.87}, "gap_eV": {"r²SCAN+rVV10": 7.2, "HSE06-D3(BJ)": 8.32}, "band_edges_from_the_vacuum_eV": {"r²SCAN+rVV10": {"highest_filled": -8.15, "lowest_empty": -0.95}, "HSE06-D3(BJ)": {"highest_filled": -9.22, "lowest_empty": -0.9}}, "dipole_e_Å": 0.0}, {"state": "the arriving gas", "is": "a molecule of SnC₁₀H₁₄O₄", "lengths_Å": {"Sn82–O97": 2.26, "Sn82–O103": 2.15}, "stiff_vibrations_per_cm": [1401, 1563], "bonded_neighbours_Å": {"Sn82": "O89 2.15, O103 2.15, O83 2.26, O97 2.26", "O97": "C98 1.26, Sn82 2.26", "O103": "C101 1.28, Sn82 2.15"}, "bader_charges_e": {"Sn82": 1.45, "O97": -1.24, "O103": -1.25}, "homo_lumo_gap_eV": {"r²SCAN+rVV10": 3.75, "HSE06-D3(BJ)": 4.62}}, {"state": "the adsorbed complex", "is": "a minimum off the path, the lowest that was found with the gas whole, which may lie at another site", "energy_eV": -1.25, "lengths_Å": {"Sn82–O97": 2.22, "Sn82–O103": 2.24, "O83–Sr25": 2.73, "Sn82–F65": 2.29}, "stiff_vibrations_per_cm": [1407, 1559], "bonded_neighbours_Å": {"Sr25": "F69 2.48, F66 2.48, F59 2.48, F44 2.50, F62 2.51, F57 2.54, F65 2.58, O83 2.73", "F65": "Sn82 2.29, Sr27 2.49, Sr21 2.58, Sr25 2.58", "Sn82": "O97 2.22, O103 2.24, O89 2.25, O83 2.37, F65 2.29", "O83": "C84 1.27, Sn82 2.37, Sr25 2.73", "O97": "C98 1.27, Sn82 2.22", "O103": "C101 1.27, Sn82 2.24"}, "bader_charges_e": {"Sr25": 1.72, "F65": -0.84, "Sn82": 1.48, "O83": -1.27, "O97": -1.25, "O103": -1.25, "sum over the atoms from the gas": -0.02}, "gap_eV": {"r²SCAN+rVV10": 3.33, "HSE06-D3(BJ)": 4.14}, "dipole_e_Å": 0.37, "other_bonds_since_the_reactants": "Sr21–O89, Sr25–O83 and F65–Sn82 formed"}, {"state": "the surface after the step", "is": "a minimum", "lengths_Å": {"O103–Sr21": 2.77}, "stiff_vibrations_per_cm": [1422, 1593], "bonded_neighbours_Å": {"Sr21": "F65 2.47, F70 2.52, F45 2.53, F71 2.54, F44 2.55, F43 2.57, F63 2.57, O103 2.77", "O97": "C98 1.29, Sr26 2.57, Sr25 2.77, Sr22 2.84", "O103": "C101 1.25, Sr21 2.77, Sr25 2.85, Sr22 3.09"}, "bader_charges_e": {"Sr21": 1.73, "O97": -1.3, "O103": -1.25}, "gap_eV": {"r²SCAN+rVV10": 3.8, "HSE06-D3(BJ)": 4.67}, "band_edges_from_the_vacuum_eV": {"r²SCAN+rVV10": {"highest_filled": -5.63, "lowest_empty": -1.83}, "HSE06-D3(BJ)": {"highest_filled": -6.12, "lowest_empty": -1.45}}, "dipole_e_Å": 0.26, "other_bonds_since_the_reactants": "Sr22–O97, Sr22–O103, Sr25–O97, Sr25–O103 and Sr26–O97 formed"}, {"state": "the leaving gas", "is": "a molecule of SnC₅H₇O₂F", "lengths_Å": {"Sn82–F66": 1.96}, "bonded_neighbours_Å": {"F66": "Sn82 1.96", "Sn82": "F66 1.96, O83 2.13, O89 2.13"}, "bader_charges_e": {"F66": -0.76, "Sn82": 1.44}, "homo_lumo_gap_eV": {"r²SCAN+rVV10": 3.84, "HSE06-D3(BJ)": 4.66}}]}, "structures": {"about": "Positions in Å of the reacting groups and the atoms that hold them, with the vacuum along +z. The minima and saddles are r²SCAN+rVV10's. The slab is periodic in its plane, so two bonded atoms may be printed a cell apart.", "the surface before the step": "Sr21 10.19 3.53 13.45; Sr22 12.23 7.06 13.45; Sr25 14.26 3.53 13.45; Sr26 10.19 -3.53 13.45; F43 10.19 1.17 12.61; F44 12.23 4.70 12.61; F45 10.19 3.53 10.98; F63 8.15 4.70 12.61; F65 12.23 2.35 14.26; F66 14.27 5.88 14.26; F70 10.19 5.88 14.25; F71 8.15 2.35 14.26", "the surface after the step": "Sr21 10.26 3.55 13.54; Sr22 12.17 7.05 13.50; Sr25 14.19 3.51 13.54; Sr26 16.38 7.08 13.38; F43 10.16 1.16 12.60; F44 12.29 4.77 12.57; F45 10.21 3.54 11.01; F63 8.15 4.69 12.62; F65 12.23 2.18 14.12; F70 10.09 5.97 14.23; F71 8.16 2.36 14.29; O97 14.49 5.98 14.73; C98 14.31 6.40 15.94; C99 15.40 7.24 16.54; C100 13.17 6.13 16.70; C101 12.14 5.22 16.32; C102 10.94 5.08 17.21; O103 12.18 4.53 15.28; H104 16.34 6.68 16.50; H105 15.20 7.51 17.57; H106 15.55 8.15 15.95; H107 13.09 6.60 17.67; H108 11.01 5.66 18.13; H109 10.79 4.03 17.45; H110 10.07 5.42 16.64"}, "run_times": ["search for a molecule's low forms with the learned potential OrbMol-v2, 2 runs (16 to 29 atoms): 108 to 932 s each on 8 vCPUs (AMD EPYC).", "search for the step's paths with the learned potential PET-MAD and D3(BJ), 2 runs (110 atoms): 12,370 to 13,913 s each on 16 vCPUs (AMD EPYC).", "r²SCAN+rVV10 relaxation, with the learned potential PET-MAD choosing the steps, 12 runs (81 to 110 atoms): 25 to 157 s each on 16 vCPUs (AMD EPYC, Intel Xeon, Intel Xeon 6975P-C).", "r²SCAN+rVV10 single point, with a search for lower electronic states, 12 runs (81 to 110 atoms): 44 to 303 s each on 16 vCPUs (AMD EPYC, AMD EPYC 9755, Intel Xeon, Intel Xeon 6975P-C).", "r²SCAN+rVV10 relaxation of a molecule in the DFT code, with the learned potential PET-MAD choosing the steps, 2 runs (29 atoms): 73 to 370 s each on 16 vCPUs (AMD EPYC).", "r²SCAN+rVV10 single point of a molecule in the DFT code, with a search for lower electronic states, 2 runs (29 atoms): 47 s each on 16 vCPUs (AMD EPYC).", "r²SCAN+rVV10 search for saddles and their ends in the DFT code, with the learned potential PET-MAD choosing the steps, 2 runs (110 atoms): 12,633 to 32,550 s each on 16 vCPUs (Intel Xeon, Intel Xeon 6975P-C).", "search for the lowest product with the learned potential PET-MAD and D3(BJ) (110 atoms): 361 s on 16 vCPUs (Intel Xeon).", "r²SCAN+rVV10 relaxation of a molecule in the DFT code, with the learned potential PET-MAD choosing the steps, 2 runs (16 atoms): 33 to 56 s each on 8 vCPUs (AMD EPYC).", "r²SCAN+rVV10 single point of a molecule in the DFT code, with a search for lower electronic states, 3 runs (16 atoms): 39 to 54 s each on 8 vCPUs (AMD EPYC).", "rev-vdW-DF2 single point of a molecule in the DFT code, with a search for lower electronic states, 2 runs (29 atoms): 32 to 41 s each on 16 vCPUs (AMD EPYC).", "RPBE single point of a molecule in the DFT code, with a search for lower electronic states, 2 runs (29 atoms): 17 to 22 s each on 16 vCPUs (AMD EPYC, Intel Xeon).", "HSE06-D3(BJ) single point of a molecule in the DFT code, with a search for lower electronic states, 4 runs (16 to 29 atoms): 10 to 19 s each on one H200.", "ωB97M-V single point of a molecule in the DFT code, with a search for lower electronic states, 2 runs (16 to 29 atoms): 19 to 26 s each on one H100.", "rev-vdW-DF2 single point of a molecule in the DFT code, with a search for lower electronic states, 2 runs (16 atoms): 34 to 44 s each on 8 vCPUs (AMD EPYC).", "RPBE single point of a molecule in the DFT code, with a search for lower electronic states, 2 runs (16 atoms): 20 to 27 s each on 8 vCPUs (AMD EPYC).", "rev-vdW-DF2 single point, with a search for lower electronic states, 5 runs (81 to 110 atoms): 30 to 91 s each on 16 vCPUs (AMD EPYC, AMD EPYC 9755, Intel Xeon, Intel Xeon 6975P-C).", "RPBE single point, with a search for lower electronic states, 5 runs (81 to 110 atoms): 20 to 46 s each on 16 vCPUs (AMD EPYC, Intel Xeon, Intel Xeon 6975P-C).", "HSE06-D3(BJ) single point, with a search for lower electronic states (81 atoms): 14 s on one H200.", "ωB97M-V single point, with a search for lower electronic states (81 atoms): 20 s on one H200.", "HSE06-D3(BJ) single point, with a search for lower electronic states, 3 runs (94 to 110 atoms): 14 to 21 s each on one H100.", "ωB97M-V single point, with a search for lower electronic states, 3 runs (94 to 110 atoms): 33 to 39 s each on one H100.", "r²SCAN+rVV10 force constants by finite differences in the DFT code, 5 runs (29 to 110 atoms): 261 to 1,017 s each on 16 vCPUs (AMD EPYC, AMD EPYC 9755).", "r²SCAN+rVV10 force constants by finite differences in the DFT code (16 atoms): 155 s on 8 vCPUs (AMD EPYC).", "search for low forms with the learned potential PET-MAD and D3(BJ) (94 atoms): 1,325 s on 16 vCPUs (AMD EPYC).", "HSE06-D3(BJ) single point, with a search for lower electronic states (94 atoms): 333 s on 16 vCPUs (Intel Xeon).", "ωB97M-V single point, with a search for lower electronic states (94 atoms): 1,032 s on 16 vCPUs (AMD EPYC).", "r²SCAN+rVV10 relaxation of a molecule in the DFT code, with the learned potential OrbMol-v2 choosing the steps, 2 runs (16 to 29 atoms): 28 to 823 s each on 16 vCPUs (AMD EPYC).", "ωB97M-V single point of a molecule in the DFT code, with a search for lower electronic states, 2 runs (16 to 29 atoms): 23 to 29 s each on one H200."]}